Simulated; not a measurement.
{"formula": "Hf2TiNi3PdAs4", "space_group": "Pm", "property": "electric field gradients and quadrupole couplings", "method": {"name": "r²SCAN", "program": "our DFT code", "known_error": "In our tests on 74 crystals, 83 quadrupole couplings of various elements lay typically 10% from the measured ones, and within 25% four times in five, though small ones can be far off."}, "notes": ["The gradients are for atoms at rest. Vzz is the tensor's principal value of largest size. A coupling is the size of eQVzz/h, for the isotope's tabulated quadrupole moment Q (Stone, IAEA, INDC(NDS)-0833, 2021). A site's number counts its element's sites in the structure's order.", "Spin–orbit coupling is left out, which can move the gradients at and beside Hf. In our tests it moved some heavy elements' by next to nothing, and Bi's in Bi₂Se₃ by over half."], "caution": "Some of these results are doubtful; see the notes after them.", "values": {"sites": {"Hf1": {"Vzz_1e21_V_per_m2": -8.32, "asymmetry": 0.53, "isotope": "177Hf", "quadrupole_coupling_size_MHz": 678, "highest_NQR_line_MHz": 141}, "Hf2": {"Vzz_1e21_V_per_m2": 12.4, "asymmetry": 0.94, "isotope": "177Hf", "quadrupole_coupling_size_MHz": 1009, "highest_NQR_line_MHz": 196}, "Ti": {"Vzz_1e21_V_per_m2": -1.7, "asymmetry": 0.24, "isotope": "49Ti", "quadrupole_coupling_size_MHz": 10.2, "highest_NQR_line_MHz": 2.17}, "Ni1": {"Vzz_1e21_V_per_m2": -2.18, "asymmetry": 0.43, "isotope": "61Ni", "quadrupole_coupling_size_MHz": 8.54, "highest_NQR_line_MHz": 4.4}, "Ni2": {"Vzz_1e21_V_per_m2": 2.93, "asymmetry": 0.11, "isotope": "61Ni", "quadrupole_coupling_size_MHz": 11.5, "highest_NQR_line_MHz": 5.74}, "Ni3": {"Vzz_1e21_V_per_m2": 2.19, "asymmetry": 0.51, "isotope": "61Ni", "quadrupole_coupling_size_MHz": 8.57, "highest_NQR_line_MHz": 4.46}, "Pd": {"Vzz_1e21_V_per_m2": null}, "As1": {"Vzz_1e21_V_per_m2": -13.3, "asymmetry": 0.61, "Vzz_axis": "towards a neighbouring Hf", "isotope": "75As", "quadrupole_coupling_size_MHz": 100, "highest_NQR_line_MHz": 53.2}, "As2": {"Vzz_1e21_V_per_m2": -4.92, "asymmetry": 0.36, "Vzz_axis": "along b", "isotope": "75As", "quadrupole_coupling_size_MHz": 37.0, "highest_NQR_line_MHz": 18.9}, "As3": {"Vzz_1e21_V_per_m2": 6.57, "asymmetry": 0.51, "Vzz_axis": "at 26° to its shortest bond (to Ni)", "isotope": "75As", "quadrupole_coupling_size_MHz": 49.4, "highest_NQR_line_MHz": 25.8}, "As4": {"Vzz_1e21_V_per_m2": 10.3, "asymmetry": 0.23, "Vzz_axis": "towards a neighbouring Ni", "isotope": "75As", "quadrupole_coupling_size_MHz": 77.7, "highest_NQR_line_MHz": 39.2}}}, "structure": {"cell": {"a": 6.445, "b": 3.776, "c": 7.254, "beta": 89.88}, "sites": [["Hf", "1a", 0, 0, 0], ["Hf", "1b", 0.4521, 0.5, 0.5034], ["Ti", "1a", 0.5168, 0, 0.1222], ["Ni", "1a", 0.6029, 0, 0.7555], ["Ni", "1b", 0.3589, 0.5, 0.8717], ["Ni", "1b", 0.8184, 0.5, 0.2503], ["Pd", "1a", 0.121, 0, 0.3806], ["As", "1a", 0.2258, 0, 0.7066], ["As", "1a", 0.7349, 0, 0.4364], ["As", "1b", 0.2354, 0.5, 0.1752], ["As", "1b", 0.7235, 0.5, 0.9215]], "relaxed_in": "r²SCAN", "starting_structure": "a calculated one from the Open Quantum Materials Database"}, "ground_state": {"method": "r²SCAN", "program": "our DFT code", "energy_above_hull_meV_per_atom": 24, "magnetic_order": "none"}, "notes_on_the_results": {"notes": ["In 10²¹ V/m², Vzz comes out as −4.52 (asymmetry 0.53) at Pd. That isn't given as a value, since it's what is left of large parts that cancel, on which our codes have disagreed.", "By Löwdin's projections, As1's p orbital along the axis of Vzz holds 1.37 electrons, and the two across it 1.24 each on average; As3's p orbital along the axis of Vzz holds 1.29 electrons, and the two across it 1.32 each on average; As4's p orbital along the axis of Vzz holds 1.24 electrons, and the two across it 1.34 each on average. These counts move charge from anions to cations, so they compare only between sites with like neighbours, and to about 0.03 electron. In our tests an imbalance of under 0.2 electron followed the gradient poorly.", "The gradient at Ni1, Ni2 and Ni3 is less sure than the known error says. In our repeats of gradients over 0.3 × 10²¹ V/m² that passed our other checks, our DFT code's and VASP's sizes differed by over a quarter at 17 of 48 sites of Ni and 12 of 44 of Ir, against 4% of all others.", "At Hf1, Hf2, Ti, Ni1, Ni2 and Ni3, a coarser mesh of k-points may change the gradient by up to a quarter, or by 0.04 × 10²¹ V/m² where it is small.", "Where the asymmetry is near 1, Vzz's sign and axis say little."]}, "run_times": {"this_property": ["Our DFT code, r²SCAN single point with electric field gradients, 2 runs (11 atoms): 38 s (500 k-points) and 64 s (1,008 k-points) on 16 vCPUs (Intel Xeon).", "Our DFT code, r²SCAN single point (11 atoms, 500 k-points): 58 s on 16 vCPUs (Intel Xeon).", "Together these used 43 vCPU-minutes."]}}